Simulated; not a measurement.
{"formula": "C13H10N2O6S", "space_group": "P-1", "property": "spin–orbit splittings at the band edges", "method": {"name": "r²SCAN with spin–orbit coupling", "program": "dft", "known_error": "In our tests on 11 semiconductors with no atom heavier than tellurium, r²SCAN's split-off energies were typically 5% under the measured ones (in Carrier and Wei, arXiv:cond-mat/0403409), while its gaps are usually too narrow, and its spin splittings have had only one test against measurement (Sakano et al., arXiv:1205.3005)."}, "notes": ["The bands, and so the gap, were made self-consistent with spin–orbit coupling, with no atom moved.", "The crystal has an inversion, which with time reversal keeps every level twofold, so no band's spins are split.", "Coordinates of k are in the reciprocal axes of the conventional cell.", "The remaining notes are on the crystal's structure and ground state.", "In a crystal of molecules, the gap in r²SCAN+rVV10 was typically 35 to 45% narrower than by G₀W₀ in our tests."], "structure": {"cell": {"a": 6.848, "b": 9.681, "c": 9.886, "alpha": 102.15, "beta": 100.42, "gamma": 98.68}, "sites": [["C", "2i", 0.0138, 0.0587, 0.3199], ["C", "2i", 0.0545, 0.2816, 0.4974], ["C", "2i", 0.0605, 0.8565, 0.5759], ["C", "2i", 0.1975, 0.1058, 0.2894], ["C", "2i", 0.1983, 0.3044, 0.9172], ["C", "2i", 0.2367, 0.3306, 0.4624], ["C", "2i", 0.2527, 0.9155, 0.5442], ["C", "2i", 0.2781, 0.388, 0.834], ["C", "2i", 0.308, 0.2429, 0.3602], ["C", "2i", 0.3195, 0.228, 0.9876], ["C", "2i", 0.4005, 0.6797, 0.1099], ["C", "2i", 0.4781, 0.3974, 0.8202], ["C", "2i", 0.4819, 0.7629, 0.0278], ["H", "2i", 0.0763, 0.0461, 0.7362], ["H", "2i", 0.0446, 0.3004, 0.9305], ["H", "2i", 0.1532, 0.6846, 0.3828], ["H", "2i", 0.2541, 0.0367, 0.2106], ["H", "2i", 0.2602, 0.1623, 0.0524], ["H", "2i", 0.2438, 0.6716, 0.1165], ["H", "2i", 0.3203, 0.4384, 0.5149], ["H", "2i", 0.4508, 0.2819, 0.3352], ["H", "2i", 0.4647, 0.0817, 0.5876], ["H", "2i", 0.4595, 0.5333, 0.2407], ["O", "2i", 0.0249, 0.4769, 0.1718], ["O", "2i", 0.1902, 0.8543, 0.9856], ["O", "2i", 0.2477, 0.5925, 0.7047], ["O", "2i", 0.3298, 0.8483, 0.4523], ["O", "2i", 0.3382, 0.0463, 0.6186], ["O", "2i", 0.4157, 0.8979, 0.8645], ["N", "2i", 0.0192, 0.6334, 0.3978], ["N", "2i", 0.353, 0.8438, 0.9535], ["S", "2i", 0.1188, 0.4842, 0.7448]], "relaxed_in": "r²SCAN+rVV10", "starting_structure": "a measured one from the Crystallography Open Database"}, "values": {"r²SCAN_gap_without_the_coupling_eV": 2.03, "r²SCAN_gap_with_the_coupling_eV": 2.03, "valence_top_at": "zone-boundary point k = (0.5, 0, 0)", "conduction_bottom_at": "zone-boundary point k = (0, 0, 0.5)", "valence_spin_splitting_meV": 0, "valence_spin_splitting_coefficient_α_eV_Å": 0, "conduction_spin_splitting_meV": 0, "conduction_spin_splitting_coefficient_α_eV_Å": 0}, "ground_state": {"method": "r²SCAN+rVV10", "program": "dft", "energy_above_hull_meV_per_atom": 337, "magnetic_order": "none"}, "notes_on_the_results": {"notes": ["Without the coupling, neither edge is a threefold level that lies clear of the other bands, so no split-off energy is given.", "The remaining notes are on the crystal's structure and ground state.", "Its volume ends 7% smaller than in the measured structure from which it began. The calculation leaves out thermal and zero-point expansion."]}, "run_times": {"this_property": ["r²SCAN single point, 2 runs (64 atoms): 15 s (72 k-points) and 16 s (24 k-points) on 16 vCPUs.", "r²SCAN single point with band energies, 2 runs (64 atoms, 24 k-points): 19 s (bands at 77 k-points) and 22 s (bands at 36 k-points) on 16 vCPUs (AMD EPYC).", "r²SCAN+SOC single point with band energies (64 atoms, 24 k-points, with a search for the band edges over many further k-points): 31 s on 16 vCPUs (AMD EPYC).", "Together these used 27 vCPU-minutes."]}}